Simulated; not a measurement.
{"formula": "AgBi2InS5", "space_group": "Cmc2_1", "property": "point defect", "of": {"defect": "Dy on Bi's site", "site": ["Bi", "4a", 0, 0.347, 0.2778]}, "method": {"name": "r²SCAN supercell at one k-point, searched from several starting structures in PBEsol, corrected for its size, and set against HSE06's band edges, with the 4f electrons of Dy held in the core, as many as Dy³⁺ has", "program": "VASP 6.6.1, with our DFT code for the band edges and the permittivity, and pydefect 0.10.1 for the correction", "known_error": "This sort of defect wasn't checked systematically, but donors' levels deeper than 0.1 eV were 0.4 eV from measured ones on average, and anion vacancies' 0.6 eV; any level at which the 4f shell of Dy gains or loses an electron is missing, and so is any charge that needs one; formation energies were 0.5 eV off for Schottky and Frenkel pairs, nearly all in halides, and a like calculation of neutral oxygen vacancies was 0.8 eV off."}, "notes": ["The 4f electrons of Dy are held in the core, so any band edge, level or trapping that they would bring is left out.", "An electron that might trap itself beside it wasn't sought. Only the nearest neighbours are listed, so longer bonds may be left out.", "The remaining notes are on the crystal's structure and ground state.", "r²SCAN puts Cu's and Ag's filled d levels too high, so such a compound's gap is typically 0.6 to 1.1 eV too narrow, and can close.", "With spin–orbit coupling a gap in r²SCAN is usually too narrow, so it needn't be nearer the real one than the gap without."], "caution": "Some of these results are doubtful; see the notes after them.", "structure": {"cell": {"a": 3.923, "b": 17.691, "c": 12.714}, "sites": [["Ag", "4a", 0, 0.0124, 0], ["Bi", "4a", 0, 0.347, 0.2778], ["Bi", "4a", 0, 0.4047, 0.7338], ["In", "4a", 0, 0.2937, 0.9828], ["S", "4a", 0, 0.0033, 0.6972], ["S", "4a", 0, 0.1453, 0.924], ["S", "4a", 0, 0.2064, 0.329], ["S", "4a", 0, 0.2192, 0.6136], ["S", "4a", 0, 0.4347, 0.9328]], "relaxed_in": "r²SCAN", "starting_structure": "a calculated one from the Alexandria database"}, "values": {"host_band_gap_eV": 1.86, "stable_charges": [0, -2], "further_charges_may_be_stable": true, "transition_levels": [{"charges": "0/-2", "above_valence_band_eV": 1.67, "below_conduction_band_eV": 0.2}], "formation_energy_with_fermi_level_at_valence_band_top_eV": {"+2": 0.68, "0": 0.59, "-2": 3.92}, "formation_energy_with_fermi_level_in_mid_gap_eV": 0.59, "growth_for_these_energies": {"favours_the_defect": "most", "chemical_potentials_from_elements_at_0_K_eV": {"Dy": -4.98, "Bi": -0.04}, "in_equilibrium_with": ["the phases into which the crystal would decompose, in its place", "solid Bi₂S₃ from the Materials Project", "solid Dy₂S₃ from the Materials Project"]}}, "ground_state": {"method": "r²SCAN", "program": "our DFT code", "energy_above_hull_meV_per_atom": 46, "magnetic_order": "none"}, "notes_on_the_results": {"notes": ["Charges from +2 to −2 were calculated, in a supercell of 54 atoms whose images lie 10.6 Å apart. There, at one mean-value k-point, away from Γ, VASP relaxed 20 defect structures with PBEsol, and then, with r²SCAN, the best at each charge that the defect held. A relaxation stops, often at its first step in the second functional, once it is predicted to gain under 4 meV more in the first or 8 meV in the second, and that gain is counted. One that runs out of steps may have up to 50 meV left. The size correction (after Kumagai and Oba) uses a static permittivity of 16 to 84 by axis. Of two sites it is on the one that is lowest at a charge of 0, by 0.02 eV in PBEsol. Its other charges were started only there, and on another site its levels may differ.", "Aligned by the mean electrostatic potential, HSE06's valence-band top lies 0.47 eV below r²SCAN's, and its conduction-band bottom 0.09 eV above r²SCAN's, whose gap is 1.30 eV with the supercell's settings. These values leave out spin–orbit coupling, which narrows the ground state's gap by 0.33 eV. Unless it is said below, a deep level stays put while those edges move, so its depth changes by that edge's shift.", "The level (0/−2) is where those two charges cross, but the charge −1 may be stable between them, since its hole might trap itself in so polar a crystal, and no distortion that would trap it was calculated. The charge of 0 may not be stable at all, since the state at a charge of −1 may lie lower. No positive state was found to be stable in the gap (though the crossing (+2/0) lies only 0.04 eV inside the valence band).", "At a charge of 0, it has 7 S at 2.79 to 2.99 Å, where Bi had 5 S at 2.57 to 3.09 Å, and lies 0.4 Å off the site. At a charge of −2, it has 7 S at 2.81 to 3.02 Å and 1 In at 3.18 Å, where Bi had 5 S at 2.57 to 3.09 Å, and lies 0.6 Å off the site, and one S atom has moved 1.0 Å away from the defect's site.", "At a charge of +2 it or the atoms near it can rearrange, but the best such structure that was found misses being stable by 0.09 eV where it comes nearest: it has 7 S at 2.70 to 2.95 Å, where Bi had 5 S at 2.57 to 3.09 Å, and lies 0.7 Å off the site, and one Ag atom has moved 1.1 Å away from the defect's site, and two S have formed a bond of 2.10 Å.", "These energies put the crystal 46 meV per atom above its competing phases of other formulas, so it is taken as level with them, which narrows the chemical potentials' range or fixes them.", "These further numbers aren't settled. With a calculated band mass of 0.92 free-electron masses, a hydrogen-like model would bind the hole at a charge of −1 by roughly 0.06 eV."]}, "run_times": {"this_property": ["Our DFT code, r²SCAN single point (18 atoms, 24 k-points): 15 s on 4 vCPUs (AMD EPYC).", "Our DFT code, HSE06 single point with band energies (18 atoms, 60 k-points, bands at 3 k-points): 4.1 min on 32 vCPUs (Intel Xeon).", "Our DFT code, r²SCAN single point with band energies (18 atoms, 81 k-points, bands at 4 k-points): 27 s on 4 vCPUs (AMD EPYC).", "Our DFT code, r²SCAN DFPT Γ-point phonons, permittivity and Born charges with their ground state (18 atoms, 81 k-points, further k-points of its own for the field's response): 2.9 min on 16 vCPUs (AMD EPYC).", "Our DFT code, r²SCAN DFPT Γ-point phonons with their ground state (18 atoms, 240 k-points): 4.5 min on 16 vCPUs (AMD EPYC).", "pydefect, finite-size charge corrections, 16 runs: 2 to 3 s each on 4 vCPUs (AMD EPYC), summing to 41 s.", "Its runs, timed or not, include those on the perfect crystal, and any on an element, but not those behind its hull of competing phases."]}}